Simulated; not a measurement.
{"formula": "LuBiO3", "space_group": "C2/c", "property": "Seebeck coefficient against doping and temperature", "of": {"carriers": "electrons"}, "method": {"name": "Boltzmann equation at a constant relaxation time, on HSE06's bands with spin–orbit coupling, as our own script fitted them to its levels and r²SCAN's", "program": "The DFT code and BoltzTraP2 26.3.1", "known_error": "In our only tests with gaps over 1 eV in r²SCAN, on three oxides and TiCoSb, whose gaps reach 2.2 eV, it fell short of all 14 measured coefficients, typically by a third."}, "notes": ["BoltzTraP2 interpolated the bands from 179 k-points that symmetry leaves distinct, and misses further points near the edges by about 7 meV.", "Each mass is that of one parabolic band with as many electrons and the same conductivity or Seebeck coefficient.", "The values without an axis are for grains of all orientations side by side. In so low a symmetry the axes are the conductivity's principal ones, which are found anew at each doping and temperature.", "While one sign of carrier conducts, the coefficient depends on how the relaxation time changes with energy, and not on its length. The second set of values has scattering in proportion to the density of states, which in doped crystals missed measurements by more, nearly always falling short, and sometimes had the wrong sign.", "Doping only moves the Fermi level in the static crystal's bands, which is crude at 10²¹ per cm³. Phonon drag and polarons are left out, and whether the crystal can be so doped or so heated isn't calculated.", "The remaining notes are on the crystal's structure and ground state.", "With spin–orbit coupling a gap in r²SCAN is usually too narrow, so it needn't be nearer the real one than the gap without."], "structure": {"cell": {"a": 10.25, "b": 6.096, "c": 10.459, "beta": 108.45}, "sites": [["Lu", "4c", 0.25, 0.25, 0], ["Lu", "4e", 0, 0.2497, 0.25], ["Bi", "8f", 0.1362, 0.1689, 0.6347], ["O", "8f", 0.0774, 0.1713, 0.0792], ["O", "8f", 0.1489, 0.0356, 0.8274], ["O", "8f", 0.1673, 0.4593, 0.368]], "relaxed_in": "r²SCAN", "starting_structure": "a calculated one from the Alexandria database"}, "values": {"net_doping_per_cm3": [1e+18, 1e+19, 1e+20, 1e+21], "seebeck_coefficient_microvolt_per_K": {"300 K": [-452, -259, -98, -42], "600 K": [-552, -355, -176, -73], "900 K": [-620, -423, -237, -98]}, "seebeck_coefficient_with_scattering_by_density_of_states_microvolt_per_K": {"300 K": [-400, -209, -60, 7], "600 K": [-488, -292, -113, 2], "900 K": [-541, -344, -155, -15]}, "seebeck_coefficient_by_axis_microvolt_per_K": {"best conducting": {"300 K": [-453, -259, -98, -46], "600 K": [-551, -355, -175, -82], "900 K": [-620, -423, -237, -109]}, "second": {"300 K": [-451, -257, -95, -48], "600 K": [-550, -354, -176, -74], "900 K": [-620, -423, -237, -95]}, "third": {"300 K": [-454, -260, -100, -26], "600 K": [-555, -359, -179, -53], "900 K": [-621, -423, -235, -78]}}, "conductivity_over_relaxation_time_1e18_per_ohm_m_s": {"300 K": [0.039, 0.38, 3.6, 28], "600 K": [0.036, 0.36, 3.4, 26], "900 K": [0.032, 0.32, 3.1, 23]}, "conductivity_over_relaxation_time_by_axis_1e18_per_ohm_m_s": {"best conducting": {"300 K": [0.055, 0.54, 5.1, 38], "600 K": [0.051, 0.5, 4.8, 36], "900 K": [0.045, 0.45, 4.3, 34]}, "second": {"300 K": [0.035, 0.35, 3.2, 26], "600 K": [0.032, 0.32, 3.0, 24], "900 K": [0.029, 0.28, 2.7, 21]}, "third": {"300 K": [0.026, 0.26, 2.5, 18], "600 K": [0.025, 0.25, 2.4, 17], "900 K": [0.022, 0.22, 2.1, 15]}}, "fermi_level_above_the_conduction_band_bottom_eV": {"300 K": [-0.07, -0.01, 0.1, 0.35], "600 K": [-0.2, -0.08, 0.07, 0.33], "900 K": [-0.36, -0.18, 0.02, 0.3]}, "conductivity_mass_in_electron_masses": {"300 K": [0.73, 0.73, 0.78, 1.0], "600 K": [0.79, 0.79, 0.83, 1.1], "900 K": [0.88, 0.88, 0.92, 1.2]}, "seebeck_mass_in_electron_masses": {"300 K": [0.73, 0.73, 0.75, 1.4], "600 K": [0.79, 0.79, 0.84, 1.3], "900 K": [0.89, 0.9, 0.94, 1.2]}, "highest_power_factor_over_relaxation_time_1e10_W_per_m_K2_s": {"300 K": 4.9, "600 K": 14, "900 K": 24}, "doping_at_that_power_factor_per_cm3": {"300 K": 9e+20, "600 K": 7e+20, "900 K": 6e+20}, "seebeck_coefficient_at_that_power_factor_microvolt_per_K": {"300 K": -45, "600 K": -86, "900 K": -126}, "with_a_coefficient_of_at_least_100_microvolt_per_K": {"highest_power_factor_over_relaxation_time_1e10_W_per_m_K2_s": {"300 K": 3.6, "600 K": 14}, "doping_at_that_power_factor_per_cm3": {"300 K": 5e+19, "600 K": 4e+20}, "seebeck_coefficient_at_that_power_factor_microvolt_per_K": {"300 K": -136, "600 K": -101}}, "gap_of_these_bands_eV": 3.87}, "ground_state": {"method": "r²SCAN", "program": "dft", "energy_above_hull_meV_per_atom": 31, "magnetic_order": "none"}, "notes_on_the_results": {"notes": ["The bands are r²SCAN's, corrected by a fit to HSE06's own levels at 60 k-points. Near the edges the fit misses a point that is left out of it by about 23 meV, on average.", "The bands have a gap of 3.87 eV, against a gap of 3.02 eV in r²SCAN with spin–orbit coupling.", "Within 0.3 eV of their bottom, the conduction bands have minima at the zone-boundary point k = (1, 0, 0) (one valley) and at the zone-boundary point k = (0.5, 0.5, −0.5) (2 valleys, 0.26 eV higher). Here k is in the reciprocal axes of the conventional cell. Near the valence band's top the fit misses one of HSE06's own levels by 93 meV. Valleys with a barrier of under 15 meV between them count as one.", "The highest power factor is sought among the dopings of 10¹⁷ to 10²¹ per cm³ that give the coefficient the carriers' own sign, and leave the Fermi level within 0.5 eV of the gap. At 300 and 600 K its coefficient is under 100 μV/K in size, so the carriers' own conduction of heat would leave a poor thermoelectric.", "The remaining notes are on the crystal's structure and ground state.", "The crystal's relaxation began in space group Cc with 20 atoms in the primitive cell, and ended within 0.03 Å of the higher symmetry of space group C2/c.", "Without spin–orbit coupling, a wide gap in r²SCAN of an oxide of Bi is typically within about 10% of the measured edge of absorption."]}, "run_times": {"this_property": ["r²SCAN+SOC single point with band energies, 7 runs (20 atoms, 32 k-points): from 36 s (bands at 39 k-points) to 3.0 min (bands at 43 k-points) on 16 vCPUs, summing to 11 min.", "Gaussian-process model of a hybrid's correction to the bands, 5 runs: 1 to 3 s each on 4 vCPUs (AMD EPYC), summing to 11 s.", "HSE06+SOC single point with band energies, 9 runs (20 atoms, 15 k-points, bands at 6 k-points, light settings): 3.2 to 7.5 min each on 32 vCPUs (Intel Xeon), summing to 39 min.", "BoltzTraP2, band interpolation and Boltzmann transport (20 atoms, 15 bands, 179 irreducible k-points): 5 s on 4 vCPUs (AMD EPYC).", "BoltzTraP2, band interpolation and search for valleys (20 atoms, 15 bands, 179 irreducible k-points): 3 s on 4 vCPUs (AMD EPYC).", "Together these used 24 vCPU-hours."]}}